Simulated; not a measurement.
{"formula": "BaCu2Al", "space_group": "P6_3/mmc", "property": "optical response and colour of a metal", "method": {"name": "r²SCAN", "program": "dft", "known_error": "In our tests on 21 metals, its reflectance near 633 nm missed the measured one by 4 percentage points in the median, but by 19 to 28 in copper, TiN and AuAl₂, and in an earlier test by 38 in VN."}, "notes": ["The spectrum is that of independent particles, without local fields or spin–orbit coupling. The free electrons' damping isn't calculated, but taken as 0.1 eV. The transitions between bands are smeared by 0.1 eV, and their lifetimes, which would smooth peaks and dips, are left out.", "A reflectance is a flat surface's at normal incidence, and the colour is that of its mirror reflection in daylight. They and ε are means over polarisations. The film is free-standing and has that mean ε, and the sunlight is AM1.5G. The sphere is far smaller than the wavelength, and a value for a range is a mean over photon energy. The dip is the lowest clear local minimum from 390 to 750 nm, and its place is only rough.", "r²SCAN puts the filled d bands of Cu too high, so any transitions from them begin too low, in a true metal by some tenths of an eV.", "The lowest plasmon is taken as the first energy at which ε₁ rises through zero with an ε₂ under 2, or under 5 if that zero is sharp. The strongest peak of energy loss can lie far higher."], "structure": {"cell": {"a": 4.298, "c": 11.491}, "sites": [["Ba", "2c", "1/3", "2/3", 0.25], ["Cu", "4f", "1/3", "2/3", 0.5267], ["Al", "2a", 0, 0, 0]], "relaxed_in": "r²SCAN", "starting_structure": "a calculated one from the Alexandria database"}, "values": {"unscreened_plasma_energy_of_free_electrons_eV": 4.93, "least_unscreened_plasma_energy_over_polarisations_eV": 2.2, "polarisation_of_plasmon_and_onset": "across c", "lowest_plasmon_eV": 2.91, "interband_onset_eV": null, "width_of_clear_window_above_plasmon_eV": 0.0, "reflectance_percent": {"450 nm": 39, "550 nm": 62, "633 nm": 68, "650 nm": 68}, "permittivity_at_633_nm": {"ε1": -10, "ε2": 10}, "dip_in_reflectance": {"wavelength_nm": 420, "reflectance_percent": 25}, "interband_ε2": {"0.5 eV": 28, "0.75 eV": 20, "1 eV": 20, "1.25 eV": 18, "1.5 eV": 15, "2 eV": 8.6, "3 eV": 4.8, "5 eV": 3.9}, "plasmonic_quality_−ε1/ε2_at_633_nm": 1.0, "colour_CIELAB": {"L*": 83, "a*": -4, "b*": 23, "C*": 23}, "sunlight_absorbed_by_an_opaque_piece_percent": 38, "daylight_through_a_10_nm_film_percent": 51, "width_of_hyperbolic_range_eV": 0.0, "absorption_of_a_small_sphere_in_water_um2_per_um3": {"400 to 700 nm": 35, "700 to 1350 nm": 5.6}, "mean_interband_ε2_from_800_to_2500_nm": 19}, "ground_state": {"method": "r²SCAN", "program": "dft", "energy_above_hull_meV_per_atom": 0, "magnetic_order": "none"}, "notes_on_the_results": {"notes": ["The free electrons' plasma energy is 4.93 eV (5.8 across c and 2.2 along c). The plasmon is given for light polarised across c, where the crystal conducts best. With the transitions between bands, the lowest plasmon lies at 2.91 eV, where that polarisation's ε₁ rises through zero and ε₂, with the free electrons' part, is 3.4. With such a loss a zero counts only if its width is under a fifth of its energy, and this one's width is 0.55 eV. By axis, the lowest plasmons are: 2.91 eV across c and none under 8 eV (a zero at 0.68 eV is too damped) along c.", "Up to 8 eV, the mean ε₂ of the transitions between bands has local peaks of 9.2 at 3.8 eV and 4.1 at 6.2 eV. For light polarised across c, the ε₂ of the transitions between bands is already over 1 at 0.3 eV, the lowest energy that is looked at, so no onset is given. It is over 1 at the plasmon, so no clear window, in which it would stay under 1, opens there.", "At 633 nm, by axis, ε is −14 + 9.0i across c and −3.2 + 12i along c. Depending on the polarisation, it reflects 77% across c and 52% along c, a contrast of 25 points.", "Between 0.5 and 5 eV, a small sphere of it in water absorbs with its most prominent peak at 2.63 eV, where its cross-section for each volume is 72 μm² per μm³ and ε is −3.4 + 3.0i for the polarisation that absorbs most. By 5 eV that cross-section has risen further, to 118. The sphere's plasmon needs ε₁ near −3.5 and a small ε₂.", "From 0.68 eV to 1.80 eV, ε₁ is negative for one polarisation and positive for another, and that is the widest of several such stretches. But to count as hyperbolic it has to be larger in size than ε₂ in both, and no such range is 0.05 eV wide. Within that stretch it comes nearest at 0.92 eV, where ε is −34 + 26i across c and 6.9 + 17i along c."]}, "run_times": {"this_property": ["r²SCAN single point with independent-particle optics (8 atoms, 400 k-points, 114 bands, k·p interpolation between the k-points): 59 s on 4 vCPUs (AMD EPYC)."]}}